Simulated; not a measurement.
{"series": "Splitting the dimer of MH2Br, in the gas", "what_changes": "the central atom, M", "about": "These values are gathered from the members' own records, and the series may have further members that aren't given here. A pair of members is compared in the methods that have both. The methods disagree on it if two put it in opposite orders, each by more than any stated margin, and it's otherwise too close to tell if one is within that margin. Signs are counted likewise. A percentage is null where the mean size is within the margin. Agreement between methods doesn't show that they're right.", "quantities": [{"quantity": "the reaction's enthalpy at 298 K, in kJ/mol", "methods_and_checks": ["Single points, in Gaussian bases, on PBE0-D3(BJ) structures, with shared vibrational and spin–orbit terms. CCSD(T) is in a triple-zeta basis, with MP2's correction to quadruple zeta. A member may never have been made. The check that follows covers only the members that are marked as within it. On 20 measured enthalpies of splitting dimers (halides of Li, Na, K, Al, Ga, In, Sn and Fe, and Al2Me6), ωB97M-V is off by a mean of 5 kJ/mol (3.1%), and passes the marks that were set beforehand."], "members": [{"member": "BH2Br", "note": "The dimer is bridged by 2 H.", "ωB97M-V": 91.4, "PBE0-D3(BJ)": 115.4, "r²SCAN-D4": 109.0, "ωB97M(2)": 92.6, "CCSD(T)": 88.7}, {"member": "AlH2Br", "note": "The dimer is bridged by 1 Br and 1 H.", "ωB97M-V": 120.5, "PBE0-D3(BJ)": 132.3, "r²SCAN-D4": 131.6, "ωB97M(2)": 120.2, "CCSD(T)": 123.3}, {"member": "GaH2Br", "note": "The dimer is bridged by 2 Br.", "ωB97M-V": 98.4, "PBE0-D3(BJ)": 103.2, "r²SCAN-D4": 105.1, "ωB97M(2)": 99.9, "CCSD(T)": 101.2}, {"member": "InH2Br", "note": "The dimer is bridged by 2 Br.", "ωB97M-V": 120.1, "PBE0-D3(BJ)": 119.9, "r²SCAN-D4": 124.0, "ωB97M(2)": 122.7, "CCSD(T)": 122.4}], "agreement": {"margin": 4.0, "all methods": {"on_each_member's_sign": {"agree": 4, "disagree": 0}, "on_each_pair's_order": {"agree": 4, "disagree": 1, "too_close_to_tell": 1}}, "PBE0-D3(BJ) against ωB97M-V": {"on_each_member's_sign": {"agree": 4, "disagree": 0}, "on_each_pair's_order": {"agree": 4, "disagree": 1, "too_close_to_tell": 1}, "mean_difference": 10.1, "mean_absolute_difference_as_percent_of_the_mean_size": 9.5, "mean_absolute_difference_in_changes_between_members_as_percent_of_their_mean_size": 73.0}, "r²SCAN-D4 against ωB97M-V": {"on_each_member's_sign": {"agree": 4, "disagree": 0}, "on_each_pair's_order": {"agree": 4, "disagree": 0, "too_close_to_tell": 2}, "mean_difference": 9.82, "mean_absolute_difference_as_percent_of_the_mean_size": 9.1, "mean_absolute_difference_in_changes_between_members_as_percent_of_their_mean_size": 41.7}, "ωB97M(2) against ωB97M-V": {"on_each_member's_sign": {"agree": 4, "disagree": 0}, "on_each_pair's_order": {"agree": 5, "disagree": 0, "too_close_to_tell": 1}, "mean_difference": 1.25, "mean_absolute_difference_as_percent_of_the_mean_size": 1.3, "mean_absolute_difference_in_changes_between_members_as_percent_of_their_mean_size": 8.3}, "CCSD(T) against ωB97M-V": {"on_each_member's_sign": {"agree": 4, "disagree": 0}, "on_each_pair's_order": {"agree": 5, "disagree": 0, "too_close_to_tell": 1}, "mean_difference": 1.3, "mean_absolute_difference_as_percent_of_the_mean_size": 2.5, "mean_absolute_difference_in_changes_between_members_as_percent_of_their_mean_size": 15.6}}}]}